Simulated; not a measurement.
{"step": "SiH4* → SiH3* + H*", "face": "Mo₃Si(110)", "about": "Part of a network of reactions for the thermal atomic layer deposition of Mo3Si on itself. The slab was cut from the crystal at rev-vdW-DF2's lattice (a = 4.891 Å), and is 6.7 Å thick, with its lowest 44% of atoms held and Si outermost. In rev-vdW-DF2 it had the lowest surface energy of 15 endings of 5 low-index faces that aren't polar, each in its smallest cell, at chemical potentials midway between those of the film's equilibria with its two neighbouring solids. In rev-vdW-DF2's tests of this slab with Cl, CO and an adatom, a finer k-mesh than the energies' moved an energy of adsorption by up to 0.008 eV (0.5%), a wider cell (where the site was the same) by 0.005 eV (0.3%), and more held layers by 0.05 eV (3.1%), where the percentages are of those energies' mean size.", "method": "Plane-wave PAW DFT in our DFT code. rev-vdW-DF2 made the structures and vibrations, from starts that learned potentials proposed, and r²SCAN+rVV10, optB88-vdW and RPBE are single points on those structures. optB88-vdW is close kin to rev-vdW-DF2, so their agreement shows little, and RPBE has no dispersion, so it binds large fragments too weakly. A star marks what is adsorbed. Each fragment is alone in its cell on a clean face, where a film that grows is crowded and rough. Energies are electronic, with no zero-point energy unless they say so. The slab is Mo48Si24, with its lowest 32 atoms held, in a cell of 1.35 nm² by 22.5 Å, with a dipole correction. Its k-mesh is 2×2 shifted for structures and 3×3 shifted for energies, which are extrapolated from a Gaussian smearing of 0.2 eV. Each energy had a search for lower electronic states. rev-vdW-DF2's also tested for a magnet, and the other methods have spin only where it found one. Wavenumbers are with the slab held still, so by the reduced mass the stretch of a bond to one of its atoms is too low, by up to about half where that atom is much the lighter. Reactants and products are each at their lowest found, and apart, from runs that aren't among those timed here. For a metal complex that any cycle doses, a whole silane, H2, O2, O3 and N2O, that is only among the forms in which it lands from the gas. Free molecules and solids were relaxed in rev-vdW-DF2 too, in cells and meshes of their own, and each method has one cutoff for them and the slab. Atoms count as bonded within 1.22 times the sum of their covalent radii plus 0.1 Å, and hollows of different stacking aren't told apart.", "search": "The learned potential PET-MAD began 18 scans and 40 guesses with the bonds half made, and refined the lowest, which it also tried at 24 other places. Another learned potential climbed from 32 copies of the lowest tops. DFT tried 3 of the lowest paths, and a lower one may exist. Moves between sites and conformers are taken to be faster than the step. One calculator jumped between all these structures, which is the likely cause of any warning on its trajectory's energy.", "known_errors": ["Against 15 barriers of small molecules on Ru, Rh, Ir and NiAl, derived from measurements (three are those of functionals that match molecular beams, one of them RPBE), the mean absolute error was 0.41 eV (46% of the mean size) in rev-vdW-DF2, 0.50 (55%) in r²SCAN+rVV10, 0.35 (39%) in optB88-vdW and 0.16 (18%) in RPBE. On average rev-vdW-DF2 put the 7 from the gas 0.56 eV (77%) too low, the 5 splittings on the surface 0.29 eV (31%) too low and the 3 recombinations 0.28 eV (22%) too high. In rev-vdW-DF2, 29 differences between them of over 0.2 eV (0.87 on average) were 58% off, and 86% had the right sign. So rev-vdW-DF2 missed our pass mark (0.2 eV and 25%, with differences under 50% off and 85% right in sign). RPBE met it. Trends between faces are barely tested. No measured case had a halogen, a precursor or a large ligand, or was on Mo or a silicide.", "A random 162 steps were searched again on PET-MAD alone, about three times as hard and from another seed. In rev-vdW-DF2 its top was over 0.1 eV lower (about 14% of a typical barrier) in 24, and that much higher in 11. Only 10 of the lower ones were converged saddles that lead to the products, and those were at most 0.5 eV lower.", "As a test of the program alone, VASP made r²SCAN+rVV10 single points on the same structures for 1099 steps of smaller fragments without spin. Its barriers differed from our DFT code's by a mean 0.004 eV (0.6% of their mean size), and by at most 0.03."], "outcome": "The top is a saddle that was converged on DFT's forces, with a negative curvature along its mode. DFT relaxations from its two sides gave the structures before and after it. Those could stop at 0.05 eV/Å, so either may be a shelf and no true minimum.", "top_above_the_reactants_eV": {"rev-vdW-DF2": 0.2, "r²SCAN+rVV10": 0.23, "optB88-vdW": 0.21, "RPBE": 0.2, "range": "0.03 eV, 14% of their mean size (0.03 eV without RPBE)"}, "top_above_the_free_molecule_eV": {"rev-vdW-DF2": -1.19, "r²SCAN+rVV10": -1.29, "optB88-vdW": -1.05, "RPBE": -0.63, "range": "0.66 eV, 63% of their mean size (0.24 eV without RPBE)", "signs": "agree"}, "reaction_energy_eV": {"rev-vdW-DF2": 0.13, "r²SCAN+rVV10": 0.06, "optB88-vdW": 0.25, "RPBE": 0.23, "range": "0.19 eV, 113% of their mean size (0.19 eV without RPBE)", "signs": "agree"}, "rates": {"about": "By transition-state theory, at kT/h over the highest in free energy of the top and the two sides, with no tunnelling, diffusion or count of equivalent paths. Where two fragments meet, a constant is per site, and is to be multiplied by both coverages. The adsorbate's atoms vibrate harmonically on a rigid slab, with imaginary modes and those under 50 cm⁻¹ raised to that, which understates the entropy of what is loosely bound.", "°C": [200, 300, 400], "forward": {"rev-vdW-DF2_zero_point_change_to_the_top_eV": -0.08, "rev-vdW-DF2_prefactor_over_the_top_at_300_°C_per_s": "1.2e+13", "log10_rate_constant_per_s": {"rev-vdW-DF2": [11.7, 12.0, 12.2], "r²SCAN+rVV10": [11.3, 11.7, 12.0], "optB88-vdW": [10.9, 11.4, 11.7], "RPBE": [11.1, 11.5, 11.9], "range": [0.8, 0.6, 0.5], "range_without_RPBE": [0.8, 0.6, 0.5]}}, "backward": {"rev-vdW-DF2_zero_point_change_to_the_top_eV": -0.03, "rev-vdW-DF2_prefactor_over_the_top_at_300_°C_per_s": "9.9e+12", "log10_rate_constant_per_s": {"rev-vdW-DF2": [12.5, 12.6, 12.7], "r²SCAN+rVV10": [11.5, 11.8, 12.0], "optB88-vdW": [13.0, 13.1, 13.1], "RPBE": [13.0, 13.1, 13.1], "range": [1.5, 1.3, 1.1], "range_without_RPBE": [1.5, 1.3, 1.1]}}, "from_the_gas": {"about": "Of an ideal gas that is trapped at every collision, and then either leaves or takes this step, on 15 sites a nm².", "collisions_per_site_and_s_at_10_Pa": [14000.0, 13000.0, 12000.0], "log10_chance_per_collision": {"rev-vdW-DF2": [0.0, 0.0, 0.0], "r²SCAN+rVV10": [0.0, 0.0, 0.0], "optB88-vdW": [0.0, 0.0, 0.0], "RPBE": [0.0, 0.0, 0.0], "range": [0.0, 0.0, 0.0], "range_without_RPBE": [0.0, 0.0, 0.0]}}}, "in_rev-vdW-DF2": {"apart": {"SiH4*": "Si to 2 Mo and 2 Si; H to 1 Mo (×2)", "H*": "H to 3 Mo", "SiH3*": "Si to 2 Mo and 2 Si; H to 1 Mo (×2)"}, "along_the_path": {"before": {"eV_against_the_top_on_the_structures_mesh": -0.21, "parting_Si1–H3_Å": 1.7, "bonded": "Si to 2 Mo and 2 Si; H to 1 Mo (×2)"}, "top": {"eV_against_the_top_on_the_structures_mesh": 0.0, "parting_Si1–H3_Å": 2.41, "bonded": "Si to 2 Mo and 2 Si; H to 1 Mo (×2)"}, "after": {"eV_against_the_top_on_the_structures_mesh": 0.0, "parting_Si1–H3_Å": 2.54, "bonded": "Si to 2 Mo and 2 Si; H to 1 Mo; H to 1 Mo and 1 Si"}}, "at_the_top": {"bonds_to_the_slab_Å": {"Si1–Mo(s)": [2.55, 2.74], "Si1–Si(s)": [2.75, 2.78], "H2–Mo(s)": [1.86], "H3–Mo(s)": [1.81]}, "own_bonds_Å": {"Si1–H2": 1.67, "Si1–H4": 1.51, "Si1–H5": 1.5}, "bader_charge_e": -0.52, "bader_charges_e": {"Si1": 1.67, "H2": -0.56, "H3": -0.34, "H4": -0.64, "H5": -0.64}, "work_function_eV": {"clean": 4.7, "with_it": 4.73}, "d_band_centre_of_the_bonded_atoms_when_clean_eV": -0.28, "largest_move_of_a_slab_atom_Å": 0.17, "wavenumbers_cm-1": "313i 142 179 295 483 499 544 645 693 936 1289 1416 1507 2051 2063", "structure_Å": "Si1 0.00 0.00 1.71; H2 -1.64 -0.07 1.42; H3 2.33 -0.16 1.10; H4 -0.13 1.17 2.65; H5 0.15 -1.19 2.62; Mo(s) -1.69 -0.14 -0.44; Mo(s) 1.39 0.10 -0.42; Si(s) -0.08 -2.14 -0.05; Si(s) -0.20 2.11 -0.04"}}, "notes": ["In optB88-vdW the top lies below the reactants or the products, so the barrier is only the rise to the higher of those."], "run_times": ["a search for a fragment's poses with the learned potential PET-MAD (77 atoms): 244 s on 16 vCPUs (AMD EPYC).", "a search for a step's saddles with the learned potential PET-MAD (77 atoms): 805 s on 16 vCPUs (AMD EPYC).", "rev-vdW-DF2 search for a saddle and its ends in our DFT code, with the learned potential PET-MAD choosing the steps, 2 runs (77 atoms): 404 to 547 s each on 16 vCPUs (AMD EPYC).", "rev-vdW-DF2 relaxation of a slab in our DFT code (72 atoms): 31 s on 16 vCPUs (AMD EPYC).", "rev-vdW-DF2 single point on a slab in our DFT code, with a search for lower electronic states, 3 runs (72 to 77 atoms): 19 to 430 s each on 16 vCPUs (AMD EPYC).", "r²SCAN+rVV10 single point on a slab in our DFT code, with a search for lower electronic states, 2 runs (72 to 77 atoms): 95 to 182 s each on 16 vCPUs (AMD EPYC).", "optB88-vdW single point on a slab in our DFT code, with a search for lower electronic states, 2 runs (72 to 77 atoms): 30 to 64 s each on 16 vCPUs (AMD EPYC).", "RPBE single point on a slab in our DFT code, with a search for lower electronic states, 2 runs (72 to 77 atoms): 39 to 59 s each on 16 vCPUs (AMD EPYC).", "searches for saddles and their ends with a learned potential, and not DFT (77 atoms): 18 s on one shared H100.", "rev-vdW-DF2 force constants of an adsorbate by finite differences in our DFT code (77 atoms): 463 s on 16 vCPUs (AMD EPYC)."]}